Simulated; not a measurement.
{"formula": "MgPd3O6", "space_group": "Cmmm", "property": "phonon spectrum", "method": {"name": "harmonic phonons by finite displacements in r²SCAN", "program": "The DFT code for the forces and phonopy 4.13 for the interpolation, with our own scripts for the force constants and sums", "known_error": "In our tests of r²SCAN on insulators without moments, the highest optical frequency at Γ, without any longitudinal shift, was typically 1.3% from the measured one (91 crystals) and the entropy at 298 K 1.2% (62), with nine in ten within about 6 and 4%, but one soft polar mode was 30% too low."}, "notes": ["The force constants are from frozen waves at 9 distinct wavevectors, on a superlattice that is at least 12 Å across.", "The LO–TO splitting is from Born charges and ε∞ found by perturbation theory with r²SCAN.", "The optical frequencies at Γ are without the shift of the longitudinal modes.", "The sums over the modes are given whether or not the crystal survives to each temperature, and leave out anharmonicity and thermal expansion.", "An instability between the calculated wavevectors could be missed, as could a weak one to a uniform strain.", "The Debye temperature is that of a Debye spectrum with the same mean frequency, and can lie far from the usual one, which rests on the sound waves.", "The dispersion's lines are in the reciprocal axes of the conventional cell, and run from Γ up to the wave that doubles the primitive cell. A point with * is interpolated, which is least sure for the lowest branches, and can make a real mode imaginary. At ζ = 0 the longitudinal modes have their shift for that direction.", "Wavevectors q are in the reciprocal axes of the conventional cell. After ≡ comes the shortest equivalent one."], "caution": "The crystal's structure or ground state is in some doubt; see the notes after the results.", "values": {"has_imaginary_modes": false, "highest_frequency_cm-1": 747, "optical_frequencies_at_gamma_cm-1": [155, 156, 160, 169, 200, 229, 260, 279, 292, 305, 319, 370, 406, 421, 484, 503, 517, 520, 532, 579, 588, 594, 602, 667, 695, 716, 729], "highest_longitudinal_frequency_at_gamma_cm-1": 731, "frequencies_at_zone_boundary_cm-1": {"q = (1, 0, 0) ≡ (0, 1, 0)": [54, 54, 142, 144, 149, 180, 185, 194, 197, 218, 237, 260, 351, 368, 378, 439, 443, 449, 456, 533, 537, 548, 554, 572, 573, 597, 673, 696, 711, 738], "q = (1/2, 1/2, 0)": [80, 103, 109, 113, 152, 162, 180, 184, 217, 218, 260, 290, 310, 354, 388, 396, 439, 452, 493, 507, 544, 545, 547, 594, 595, 615, 677, 685, 721, 730], "q = (1, 0, 1/2)": [120, 122, 194, 196, 201, 208, 212, 229, 278, 298, 318, 324, 332, 369, 396, 403, 464, 488, 519, 520, 521, 523, 535, 565, 593, 597, 611, 665, 705, 736], "q = (1/2, 1/2, 1/2)": [130, 137, 157, 200, 201, 205, 208, 228, 251, 300, 319, 322, 361, 378, 423, 425, 438, 468, 471, 498, 514, 533, 546, 554, 596, 612, 634, 642, 724, 729], "q = (0, 0, 1/2)": [133, 154, 166, 169, 192, 200, 207, 227, 273, 303, 310, 314, 370, 408, 414, 439, 446, 448, 474, 496, 504, 509, 536, 570, 592, 592, 630, 663, 698, 747]}, "dispersion_cm-1": {"(ζ, 0, 0)": {"ζ = 0": [0, 0, 0, 156, 160, 164, 169, 200, 229, 261, 279, 292, 305, 319, 370, 406, 421, 483, 503, 517, 525, 532, 579, 588, 602, 631, 667, 695, 716, 731], "ζ = 1/2*": [74, 78, 111, 144, 147, 155, 158, 190, 221, 249, 259, 277, 303, 353, 389, 410, 423, 463, 489, 508, 527, 547, 572, 584, 589, 622, 670, 696, 713, 734], "ζ = 1": [54, 54, 142, 144, 149, 180, 185, 194, 197, 218, 237, 260, 351, 368, 378, 439, 443, 449, 456, 533, 537, 548, 554, 572, 573, 597, 673, 696, 711, 738]}, "(0, ζ, 0)": {"ζ = 0": [0, 0, 0, 155, 156, 160, 182, 200, 229, 260, 286, 292, 312, 319, 370, 406, 424, 483, 503, 517, 520, 540, 579, 588, 594, 602, 667, 704, 716, 729], "ζ = 1/2*": [34, 63, 120, 141, 149, 157, 167, 198, 209, 233, 266, 292, 340, 359, 359, 397, 443, 462, 498, 511, 522, 561, 573, 580, 584, 592, 679, 684, 723, 731], "ζ = 1": [54, 54, 142, 144, 149, 180, 185, 194, 197, 218, 237, 260, 351, 368, 378, 439, 443, 449, 456, 533, 537, 548, 554, 572, 573, 597, 673, 696, 711, 738]}, "(0, 0, ζ)": {"ζ = 0": [0, 0, 0, 155, 156, 169, 171, 200, 230, 260, 279, 292, 305, 319, 370, 412, 421, 483, 503, 517, 520, 532, 579, 588, 594, 655, 667, 695, 716, 729], "ζ = 1/4": [73, 86, 138, 148, 186, 207, 218, 231, 238, 248, 283, 303, 338, 350, 391, 419, 453, 483, 484, 494, 520, 523, 566, 591, 603, 622, 658, 681, 692, 731], "ζ = 1/2": [133, 154, 166, 169, 192, 200, 207, 227, 273, 303, 310, 314, 370, 408, 414, 439, 446, 448, 474, 496, 504, 509, 536, 570, 592, 592, 630, 663, 698, 747]}}, "density_of_states": {"bin_width_cm-1": 40, "percent_of_modes": [0, 1, 2, 9, 8, 8, 6, 6, 4, 5, 6, 7, 7, 7, 8, 4, 5, 4, 3]}, "mean_frequency_cm-1": 398, "mean_frequency_by_element_cm-1": {"Mg": 236, "Pd": 248, "O": 501}, "debye_temperature_of_the_mean_frequency_K": 764, "widest_gap_cm-1": 0, "zero_point_energy_meV_per_atom": 74.1, "vibrational_free_energy_meV_per_atom": {"50 K": 74, "100 K": 73, "200 K": 66, "298 K": 53, "600 K": -23, "1000 K": -178}, "vibrational_entropy_J_per_K_mol_atoms": {"50 K": 0.7, "100 K": 3.3, "200 K": 10.0, "298 K": 16.3, "600 K": 30.9, "1000 K": 42.9}, "isochoric_heat_capacity_J_per_K_mol_atoms": {"50 K": 1.8, "100 K": 6.2, "200 K": 13.6, "298 K": 18.1, "600 K": 22.8, "1000 K": 24.1}, "isochoric_specific_heat_at_298_K_J_per_g_K": 0.412, "mean_on_site_force_constant_N_per_m": {"Mg": 91, "Pd": 511, "O": 258}, "rms_displacement_along_one_axis_at_298_K_Å": {"Mg": 0.095, "Pd": 0.054, "O": 0.07}, "rms_displacement_along_one_axis_at_0_K_Å": {"Mg": 0.059, "Pd": 0.029, "O": 0.05}, "rms_displacement_by_axis_at_298_K_Å": {"Mg": {"a": 0.122, "b": 0.086, "c": 0.072}, "Pd": {"a": 0.051, "b": 0.054, "c": 0.058}, "O": {"a": 0.068, "b": 0.069, "c": 0.072}}}, "structure": {"cell": {"a": 7.088, "b": 9.879, "c": 3.13}, "sites": [["Mg", "2a", 0, 0, 0], ["Pd", "2b", 0.5, 0, 0], ["Pd", "4f", 0.25, 0.25, 0.5], ["O", "4j", 0, 0.1496, 0.5], ["O", "8p", 0.2104, 0.3734, 0]], "relaxed_in": "r²SCAN", "starting_structure": "a calculated one from the Open Quantum Materials Database"}, "ground_state": {"method": "r²SCAN", "program": "dft", "energy_above_hull_meV_per_atom": 0, "magnetic_order": "none"}, "notes_on_the_results": {"notes": ["The zone's boundary is listed only where a wave doubles the cell. The softest mode there has 74% of its kinetic energy on Pd and 26% on O, and moves the atoms mostly along c.", "The spectrum has no gap wider than 6 cm⁻¹.", "The remaining notes are on the crystal's structure and ground state.", "In r²SCAN, a gap as narrow as this crystal's is often half the real one, or less."]}, "run_times": {"this_property": ["r²SCAN single point (10 atoms, 576 k-points): 21 s on 4 vCPUs (AMD EPYC).", "r²SCAN single point, 66 runs: from 11 s (10 atoms, 576 k-points) to 88 s (40 atoms, 144 k-points) on 16 vCPUs, summing to 42 min.", "r²SCAN DFPT permittivity and Born charges with their ground state (10 atoms, 360 k-points, further k-points of its own for the field's response): 53 s on 16 vCPUs (AMD EPYC).", "phonopy, phonon spectrum and thermal properties from given force constants (10 atoms): 3 s on 4 vCPUs (AMD EPYC).", "phonopy, phonon density of states from given force constants (10 atoms): 2 s on 4 vCPUs (AMD EPYC).", "phonopy, phonon dispersion from given force constants (10 atoms): 2 s on 4 vCPUs (AMD EPYC).", "Together these used 12 vCPU-hours."]}}